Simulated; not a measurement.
{"formula": "In2ClF", "space_group": "P2_1/m", "property": "effective masses", "method": {"name": "r²SCAN+rVV10 without spin–orbit coupling or phonons, as the bare bands' conductivity masses, averaged over each edge's carriers at 300 K", "program": "The DFT code and BoltzTraP2 26.3.1"}, "notes": ["A carrier's mass is the harmonic mean over directions.", "The distance to the next band is the least at one k-point, among the states within 0.1 eV of the edge.", "Coordinates of k are in the reciprocal axes of the conventional cell."], "caution": "Some of these results are doubtful; see the notes after them.", "values": {"electron_mass_mₑ": 0.33, "electron_masses_by_direction_mₑ": {"along b": 0.2, "along [10−1]": 0.39, "at 9° from [101]": 0.7}, "electron_density_of_states_mass_mₑ": 0.61, "effective_density_of_conduction_states_at_300_K_per_cm3": 1.2e+19, "conduction_bottom_at": "near k = (0.49, 0.43, −0.5)", "distance_to_the_next_conduction_band_eV": 0.27, "hole_mass_mₑ": 0.39, "hole_masses_by_direction_mₑ": {"at 9° from the normal to the bc plane": 0.28, "at 9° from c": 0.39, "along b": 0.68}, "hole_density_of_states_mass_mₑ": 0.41, "effective_density_of_valence_states_at_300_K_per_cm3": 6.5e+18, "valence_top_at": "zone-boundary point k = (0, 0, 0.5)", "distance_to_the_next_valence_band_eV": 1.82}, "structure": {"cell": {"a": 6.403, "b": 3.94, "c": 7.513, "beta": 93.86}, "sites": [["In", "2e", 0.0532, 0.25, 0.1883], ["In", "2e", 0.3838, 0.25, 0.7822], ["Cl", "2e", 0.7719, 0.25, 0.5865], ["F", "2e", 0.4064, 0.25, 0.1141]], "relaxed_in": "r²SCAN+rVV10", "starting_structure": "a calculated one from the Alexandria database"}, "ground_state": {"method": "r²SCAN+rVV10", "program": "dft", "energy_above_hull_meV_per_atom": 41, "magnetic_order": "none"}, "notes_on_the_results": {"notes": ["The gap of these bands, 0.18 eV, is well under HSE06's with spin–orbit coupling, 0.41, so a light band's mass is probably too light.", "The remaining notes are on the crystal's structure and ground state.", "In r²SCAN+rVV10, a gap as narrow as this crystal's is often half the real one, or less."], "on_the_method": {"known_error": "These bands' gap is far from HSE06's, which our tests don't cover, and a light band's mass can then be off by a factor of two or more."}}, "run_times": {"this_property": ["r²SCAN+rVV10 single point with band energies, 5 runs (8 atoms, 120 k-points): from 10 s (bands at 257 k-points) to 18 s (bands at 320 k-points) on 16 vCPUs (Intel Xeon), summing to 65 s.", "r²SCAN+rVV10 single point with band energies (8 atoms, 120 k-points, bands at 1 k-point): 9 s on 4 vCPUs (Intel Xeon).", "BoltzTraP2, band interpolation and Boltzmann transport (8 atoms, 3 bands, 563 irreducible k-points): 6 s on 4 vCPUs (AMD EPYC).", "Together these used 18 vCPU-minutes."]}}